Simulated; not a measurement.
{"formula": "Ga3ThBr7", "space_group": "Cm", "property": "Bader charges", "method": {"name": "r²SCAN+rVV10, with Bader's analysis of the density", "program": "our DFT code", "known_error": "In our tests on over 100 crystals, our DFT code's and VASP's mean charges of an element differed by 0.01 e in the median, and by about 0.3 e at most, in perchlorates, where our DFT code's match a calculation with all the electrons."}, "notes": ["A Bader charge is not an oxidation state: in a salt it's usually smaller, and in an alloy it also counts how the atoms share the space.", "Our own script averages the atoms' charges, and gives any maximum of the density on a bond between two like atoms of a non-metal or metalloid to those atoms.", "The values leave out spin–orbit coupling.", "The remaining notes are on the crystal's structure and ground state.", "The gap of a halide in r²SCAN+rVV10 is typically 25 to 35% too narrow, by our tests."], "caution": "The crystal's structure or ground state is in some doubt; see the notes after the results.", "values": {"mean_charges_e": {"Ga": 0.69, "Th": 2.44, "Br": -0.65}, "mean_basin_volumes_Å3": {"Ga": 27.3, "Th": 21.4, "Br": 36.7}}, "structure": {"cell": {"a": 10.614, "b": 9.882, "c": 7.802, "beta": 113.92}, "sites": [["Ga", "2a", 0, 0, 0], ["Ga", "4b", -0.022, 0.2621, 0.4228], ["Th", "2a", 0.3826, 0, 0.8572], ["Br", "2a", 0.0718, 0, 0.701], ["Br", "2a", 0.3029, 0, 0.1786], ["Br", "2a", 0.5694, 0, 0.664], ["Br", "4b", 0.0823, 0.3093, 0.0931], ["Br", "4b", 0.2948, 0.2388, 0.6269]], "relaxed_in": "r²SCAN+rVV10", "starting_structure": "a calculated one from the Alexandria database"}, "ground_state": {"method": "r²SCAN+rVV10", "program": "our DFT code", "energy_above_hull_meV_per_atom": 110, "magnetic_order": "none"}, "notes_on_the_results": {"notes": ["The basins leave out 4% of the cell, where the density is under 0.001 electrons per bohr³.", "The remaining notes are on the crystal's structure and ground state.", "The crystal's relaxation moved far from the starting structure."]}, "run_times": {"this_property": ["Our DFT code, r²SCAN+rVV10 single point with Bader charges (11 atoms, 100 k-points): 15 s on 16 vCPUs (Intel Xeon)."]}}